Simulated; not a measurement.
{"formula": "TlPdH2Cl8", "space_group": "P-1", "property": "orbital make-up of the electronic states", "method": {"name": "r²SCAN+rVV10, with Löwdin's projections of the states", "program": "our DFT code", "known_error": "In our tests on 61 crystals, our DFT code and VASP agreed within 0.05 eV on a centre and 1 point on a share nine times in ten, but another choice of orbitals often changes a share by 10 to 60% of itself, and typically moves a centre by 0.1 eV, or by 0.3 for an early metal's d and 0.7 for a metal's p."}, "notes": ["Our DFT code projects the states on free atoms' orbitals, made orthogonal by Löwdin's method, and our own script averages over energy, so counts and shares are approximate.", "A shell's centre is the mean energy of the middle 80% of its filled states, over all its element's atoms, and its marks are the means around their 10% and 90% points. Its count includes its share of the bonds, so a formally empty shell has one too.", "Energies are from the valence-band top, and states are counted down to −12 eV, or −17 for Tl 6s, Tl 6p and Cl 3p. A shell may have gaps between its marks, so its centre is a mean and needn't be a level. Weight in a distant band can pull a mark far out, and the centre too.", "The shares of the highest filled and the lowest empty state are means over any states that are degenerate with them. Those within 0.3 eV can differ, since a flatter band nearby can outweigh that state.", "The rest of the states lies in shells that aren't named, such as most elements' outer s, or in no orbital, as between the atoms. Most metals' empty p shells aren't projected on, so their neighbours' counts and shares take in part of that weight.", "These states are calculated without spin–orbit coupling, which would split Tl 6p.", "The remaining notes are on the crystal's structure and ground state.", "Without a U, the gap in r²SCAN+rVV10 of a compound with moments on an open d shell can be several times too narrow.", "r²SCAN+rVV10 can choose the wrong magnetic order, or give one to a crystal that really has none."], "values": {"filled_shells": {"Tl 6s": {"electrons_per_atom": 1.1, "centre_eV": -6.72, "lower_mark_eV": -12.9, "upper_mark_eV": -4.6}, "Tl 6p": {"electrons_per_atom": 1.3, "centre_eV": null, "lower_mark_eV": null, "upper_mark_eV": -2.4}, "Pd 4d": {"electrons_per_atom": 8.4, "centre_eV": -3.24, "lower_mark_eV": -4.9, "upper_mark_eV": -0.9}, "H 1s": {"electrons_per_atom": 0.5, "centre_eV": -5.98, "lower_mark_eV": -6.2, "upper_mark_eV": -5.1}, "Cl 3p": {"electrons_per_atom": 5.3, "centre_eV": -2.51, "lower_mark_eV": -5.2, "upper_mark_eV": -1.1}}, "shares_within_0.3_eV_of_the_valence_band_top_percent": {"Cl 3p": 62, "Pd 4d": 34, "Tl 6p": 1, "the rest": 3}, "shares_within_0.3_eV_of_the_conduction_band_bottom_percent": {"Cl 3p": 54, "Pd 4d": 42, "the rest": 4}, "shares_of_the_highest_filled_state_percent": {"Cl 3p": 63, "Pd 4d": 34, "Tl 6p": 1, "the rest": 3}, "shares_of_the_lowest_empty_state_percent": {"Cl 3p": 53, "Pd 4d": 42, "the rest": 5}}, "structure": {"cell": {"a": 5.972, "b": 6.365, "c": 7.259, "alpha": 93.87, "beta": 90.64, "gamma": 92.17}, "sites": [["Tl", "1a", 0, 0, 0], ["Pd", "1b", 0, 0, 0.5], ["H", "2i", 0.2515, 0.6792, 0.2169], ["Cl", "2i", 0.2309, 0.1848, 0.2569], ["Cl", "2i", 0.2275, 0.7109, 0.4678], ["Cl", "2i", 0.2401, 0.1505, 0.7367], ["Cl", "2i", 0.2678, 0.6631, 0.0249]], "relaxed_in": "r²SCAN+rVV10", "starting_structure": "a calculated one from the Alexandria database"}, "ground_state": {"method": "r²SCAN+rVV10", "program": "our DFT code", "energy_above_hull_meV_per_atom": 34, "magnetic_order": "antiferromagnetic"}, "notes_on_the_results": {"notes": ["Part of Tl 6p lies far down, among the s bands, which pull its lower mark down to −15.5 eV, and can pull its centre too, which comes out at −7.92 eV, so neither is given as a value."]}, "run_times": {"this_property": ["Our DFT code, r²SCAN+rVV10 single point with density of states (24 atoms, 60 k-points, 360-point k-mesh for the density of states, spin-polarised): 2.1 min on 16 vCPUs (Intel Xeon)."]}}